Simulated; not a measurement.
{"formula": "C20H18F8I2N4O2", "space_group": "P-1", "property": "orbital make-up of the electronic states", "method": {"name": "r²SCAN+rVV10, with Löwdin's projections of the states", "program": "our DFT code", "known_error": "In our tests on 61 crystals, our DFT code and VASP agreed within 0.05 eV on a centre and 1 point on a share nine times in ten, but another choice of orbitals often changes a share by 10 to 60% of itself, and typically moves a centre by 0.1 eV, or by 0.3 for an early metal's d and 0.7 for a metal's p."}, "notes": ["Our DFT code projects the states on free atoms' orbitals, made orthogonal by Löwdin's method, and our own script averages over energy, so counts and shares are approximate.", "A shell's centre is the mean energy of the middle 80% of its filled states, over all its element's atoms, and its marks are the means around their 10% and 90% points. Its count includes its share of the bonds, so a formally empty shell has one too.", "What a shell has below the lowest energy that is counted, as in the 2s bands of N, O and F, is left out, so its count can be short.", "Energies are from the valence-band top, and states are counted down to −12 eV. A shell may have gaps between its marks, so its centre is a mean and needn't be a level. Weight in a distant band can pull a mark far out, and the centre too.", "The shares of the highest filled and the lowest empty state are means over any states that are degenerate with them. Those within 0.3 eV can differ, since a flatter band nearby can outweigh that state.", "The rest of the states lies in shells that aren't named, such as most elements' outer s, or in no orbital, as between the atoms.", "These states are calculated without spin–orbit coupling, which would split I 5p.", "The remaining notes are on the crystal's structure and ground state.", "In a crystal of molecules, the gap in r²SCAN+rVV10 was typically 35 to 45% narrower than by G₀W₀ in our tests."], "values": {"filled_shells": {"C 2p": {"electrons_per_atom": 2.5, "centre_eV": -5.08, "lower_mark_eV": -9.8, "upper_mark_eV": -1.2}, "H 1s": {"electrons_per_atom": 0.7, "centre_eV": -5.29, "lower_mark_eV": -9.7, "upper_mark_eV": -2.0}, "O 2p": {"electrons_per_atom": 4.7, "centre_eV": -2.4, "lower_mark_eV": -6.2, "upper_mark_eV": -0.2}, "N 2p": {"electrons_per_atom": 3.7, "centre_eV": -4.23, "lower_mark_eV": -9.7, "upper_mark_eV": -0.2}, "I 5p": {"electrons_per_atom": 4.9, "centre_eV": -1.09, "lower_mark_eV": -3.9, "upper_mark_eV": -0.5}, "F 2p": {"electrons_per_atom": 5.2, "centre_eV": -6.15, "lower_mark_eV": -9.7, "upper_mark_eV": -4.0}}, "shares_within_0.3_eV_of_the_valence_band_top_percent": {"O 2p": 37, "N 2p": 32, "C 2p": 18, "I 5p": 4, "H 1s": 4, "F 2p": 1, "the rest": 4}, "shares_within_0.3_eV_of_the_conduction_band_bottom_percent": {"C 2p": 71, "N 2p": 15, "O 2p": 5, "I 5p": 2, "H 1s": 1, "the rest": 5}, "shares_of_the_highest_filled_state_percent": {"N 2p": 47, "O 2p": 26, "C 2p": 18, "H 1s": 4, "I 5p": 3, "the rest": 2}, "shares_of_the_lowest_empty_state_percent": {"C 2p": 67, "N 2p": 22, "O 2p": 4, "I 5p": 1, "the rest": 5}}, "structure": {"cell": {"a": 4.893, "b": 10.611, "c": 11.957, "alpha": 69.65, "beta": 90.09, "gamma": 88.23}, "sites": [["C", "2i", 0.0224, 0.4613, 0.3469], ["C", "2i", 0.0265, 0.5615, 0.5195], ["C", "2i", 0.2217, 0, 0.8123], ["C", "2i", 0.276, 0.1755, 0.9031], ["C", "2i", 0.3672, 0.1087, 0.8179], ["C", "2i", 0.3588, 0.9092, 0.342], ["C", "2i", 0.4055, 0.3192, 0.0148], ["C", "2i", 0.4188, 0.8454, 0.2611], ["C", "2i", 0.4602, 0.5453, 0.035], ["C", "2i", 0.4867, 0.983, 0.6597], ["H", "2i", 0.0559, 0.9613, 0.8736], ["H", "2i", 0.1835, 0.3322, 0.0148], ["H", "2i", 0.1957, 0.8761, 0.4056], ["H", "2i", 0.2372, 0.5609, 0.0325], ["H", "2i", 0.3034, 0.7602, 0.2604], ["H", "2i", 0.331, 0.7788, 0.0729], ["H", "2i", 0.4806, 0.5031, 0.8712], ["H", "2i", 0.4711, 0.0713, 0.4007], ["H", "2i", 0.4721, 0.267, 0.1074], ["O", "2i", 0.0322, 0.1746, 0.9314], ["N", "2i", 0.2811, 0.9382, 0.7352], ["N", "2i", 0.4686, 0.2364, 0.9433], ["I", "2i", 0.0753, 0.7181, 0.6947], ["F", "2i", 0.1396, 0.3348, 0.5458], ["F", "2i", 0.1384, 0.4341, 0.7205], ["F", "2i", 0.2842, 0.4944, 0.3206], ["F", "2i", 0.2884, 0.596, 0.4951]], "relaxed_in": "r²SCAN+rVV10", "starting_structure": "a measured one from the Crystallography Open Database"}, "ground_state": {"method": "r²SCAN+rVV10", "program": "our DFT code", "energy_above_hull_meV_per_atom": 309, "magnetic_order": "none"}, "run_times": {"this_property": ["Our DFT code, r²SCAN+rVV10 single point with density of states (54 atoms, 45 k-points, 360-point k-mesh for the density of states): 5.8 min on 16 vCPUs (Intel Xeon)."]}}